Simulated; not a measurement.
{"formula": "Li8N2Se", "space_group": "I4_1md", "property": "point defect", "of": {"defect": "Li vacancy", "site": ["Li", "4a", 0, 0, 0.4229]}, "method": {"name": "HSE06 supercell at one k-point, with the atoms held where r²SCAN left them after a search in PBEsol, and corrected for its size", "program": "VASP 6.6.1, with our DFT code for the band gap and the permittivities, and pydefect 0.10.1 for the correction", "known_error": "This sort of defect wasn't checked systematically, but donors' levels deeper than 0.1 eV were 0.3 eV from measured ones on average, and anion vacancies' 0.5 eV; it binds localised holes less deeply than our study in r²SCAN, by up to 2 eV in the widest gaps."}, "notes": ["Only the nearest neighbours are listed, so longer bonds may be left out.", "The remaining notes are on the crystal's structure and ground state.", "The gap in r²SCAN is typically 20 to 30% too narrow, by our tests."], "caution": "Some of these results are doubtful; see the notes after them.", "values": {"host_band_gap_eV": 3.0, "stable_charges": [0, -1], "further_charges_may_be_stable": true, "transition_levels": [{"charges": "0/-1", "above_valence_band_eV": 0.58, "below_conduction_band_eV": 2.42}]}, "structure": {"cell": {"a": 7.02, "c": 9.897}, "sites": [["Li", "4a", 0, 0, 0], ["Li", "4a", 0, 0, 0.4229], ["Li", "8b", 0, 0.1533, 0.1935], ["Li", "16c", 0.1881, 0.2353, 0.5584], ["N", "8b", 0, 0.2685, 0.3841], ["Se", "4a", 0, 0, 0.7349]], "relaxed_in": "r²SCAN", "starting_structure": "a calculated one from the Materials Project"}, "ground_state": {"method": "r²SCAN", "program": "our DFT code", "energy_above_hull_meV_per_atom": 0, "magnetic_order": "none"}, "notes_on_the_results": {"notes": ["Charges from +1 to −1 were calculated, in a supercell of 88 atoms whose images lie 9.9 Å apart. There, at one mean-value k-point, away from Γ, VASP relaxed 16 defect structures with PBEsol, and then, with r²SCAN, the best at each charge that the defect held. A relaxation stops, often at its first step in the second functional, once it is predicted to gain under 4 meV more in the first or 8 meV in the second, and that gain is counted. One that runs out of steps may have up to 50 meV left. The size correction (after Kumagai and Oba) uses a static permittivity of 18.5 to 18.6 by axis. Of three sites it is on the one that is lowest at a charge of −1, by 0.02 and 0.04 eV in PBEsol. Its other charges were started only there, and on another site its levels may differ. Of the four sites that Li has, only three were calculated.", "VASP then ran HSE06 on two of the defect's structures and on the perfect cell, with the atoms held. Those are the states that were stable in r²SCAN or might become so, and the hybrid hasn't tested any other charge. The valence-band top is the perfect cell's highest level, moved by r²SCAN's step from its k-point to the true top, and the gap of 3.0 eV is HSE06's by our DFT code.", "As the Fermi level rises through the gap, the defect's charge goes from 0 to −1. (0/−1) lies 0.58 eV above the valence-band top and 2.42 eV below the conduction-band bottom. No positive state was found to be stable in the gap (but no starting structure put a second hole into the first one's distortion).", "Counting from the valence-band top, the study from r²SCAN's energies, in the same gap, has (0/−1) at 0.81 eV. That study's energy at a charge of 0 isn't plain r²SCAN's, whose self-interaction tends to spread a carrier. The trapped hole's energy is taken from its orbital, as calculated in the same structure without that carrier.", "At a charge of −1, one Li atom nearby moves 1.8 Å, to lie between two empty sites, and then has 2 N at 1.97 Å and 4 Li at 2.26 Å, while one other Li atom moves 1.5 Å towards the site. At a charge of 0, with one unpaired electron and 49% of the atoms' spin on one N, one Li atom nearby moves 1.8 Å, to lie between two empty sites, and then has 2 N at 1.94 to 1.97 Å and 4 Li at 2.27 to 2.34 Å, while one other Li atom moves 1.6 Å towards the site.", "With self-interaction taken out, the study in r²SCAN traps a hole 0.81 eV from the valence-band top, at a charge of 0. Methods can differ by half an eV or more on such a carrier, even on one structure.", "HSE06 often makes so wide a gap too narrow, by a few tenths of an eV or, in the widest, by over 2 eV, so levels may lie further from one edge or both than is given, and one just inside the true gap may be missed."]}, "run_times": {"this_property": ["Our DFT code, r²SCAN single point (22 atoms, 75 k-points): 10 s on 4 vCPUs (Intel Xeon).", "Our DFT code, HSE06 single point with band energies (22 atoms, 75 k-points, bands at 4 k-points): 1.8 min on 16 vCPUs (Intel Xeon).", "Our DFT code, r²SCAN single point with band energies (22 atoms, 75 k-points, bands at 4 k-points): 12 s on 4 vCPUs (Intel Xeon).", "Our DFT code, r²SCAN DFPT Γ-point phonons, permittivity and Born charges with their ground state (22 atoms, 75 k-points, further k-points of its own for the field's response): 41 s on 16 vCPUs (AMD EPYC).", "pydefect, finite-size charge corrections, 20 runs: 2 to 6 s each on 4 vCPUs, summing to 60 s.", "Its runs, timed or not, include those on the perfect crystal, and the semilocal search for the defect's structures."]}}